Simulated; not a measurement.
{"formula": "Cs3Nb2Br9", "space_group": "P6_3/mmc", "property": "orbital make-up of the electronic states", "method": {"name": "r²SCAN+rVV10, with Löwdin's projections of the states", "program": "our DFT code", "known_error": "In our tests on 61 crystals, our DFT code and VASP agreed within 0.05 eV on a centre and 1 point on a share nine times in ten, but another choice of orbitals often changes a share by 10 to 60% of itself, and typically moves a centre by 0.1 eV, or by 0.3 for an early metal's d and 0.7 for a metal's p."}, "notes": ["Our DFT code projects the states on free atoms' orbitals, made orthogonal by Löwdin's method, and our own script averages over energy, so counts and shares are approximate.", "A shell's centre is the mean energy of the middle 80% of its filled states, over all its element's atoms, and its marks are the means around their 10% and 90% points. Its count includes its share of the bonds, so a formally empty shell has one too.", "Energies are from the valence-band top, and states are counted down to −17 eV. A shell may have gaps between its marks, so its centre is a mean and needn't be a level. Weight in a distant band can pull a mark far out, and the centre too.", "The shares of the highest filled and the lowest empty state are means over any states that are degenerate with them. Those within 0.3 eV can differ, since a flatter band nearby can outweigh that state.", "The rest of the states lies in shells that aren't named, such as most elements' outer s, or in no orbital, as between the atoms. Most metals' empty p shells aren't projected on, so their neighbours' counts and shares take in part of that weight.", "The empty d shell of Cs isn't projected on, so the other atoms' shares take in part of that weight.", "These states are calculated without spin–orbit coupling, which would split Br 4p and Cs 5p.", "The remaining notes are on the crystal's structure and ground state.", "Without a U, the gap in r²SCAN+rVV10 of a compound with moments on an open d shell can be several times too narrow.", "r²SCAN+rVV10 can choose the wrong magnetic order, or give one to a crystal that really has none."], "values": {"filled_shells": {"Cs 5p": {"electrons_per_atom": 6.0, "centre_eV": -8.38, "lower_mark_eV": -8.5, "upper_mark_eV": -8.1}, "Nb 4d": {"electrons_per_atom": 3.9, "centre_eV": null, "lower_mark_eV": null, "upper_mark_eV": -0.1}, "Br 4p": {"electrons_per_atom": 5.4, "centre_eV": -3.36, "lower_mark_eV": -5.0, "upper_mark_eV": -2.1}}, "shares_within_0.3_eV_of_the_valence_band_top_percent": {"Nb 4d": 68, "Br 4p": 28, "the rest": 4}, "shares_within_0.3_eV_of_the_conduction_band_bottom_percent": {"Nb 4d": 80, "Br 4p": 17, "the rest": 4}, "shares_of_the_highest_filled_state_percent": {"Nb 4d": 67, "Br 4p": 30, "the rest": 3}, "shares_of_the_lowest_empty_state_percent": {"Nb 4d": 82, "Br 4p": 15, "the rest": 4}}, "structure": {"cell": {"a": 7.697, "c": 18.062}, "sites": [["Cs", "2b", 0, 0, 0.25], ["Cs", "4f", "1/3", "2/3", 0.0736], ["Nb", "4f", "1/3", "2/3", 0.6754], ["Br", "6h", 0.493, 0.986, 0.25], ["Br", "12k", 0.1728, 0.3456, 0.5929]], "relaxed_in": "r²SCAN+rVV10", "starting_structure": "a calculated one from the Materials Cloud three-dimensional crystals database, as copied in the data set Massive Atomic Diversity"}, "ground_state": {"method": "r²SCAN+rVV10", "program": "our DFT code", "energy_above_hull_meV_per_atom": 0, "magnetic_order": "antiferromagnetic"}, "notes_on_the_results": {"notes": ["Part of Nb 4d lies far down, among the s bands, which pull its lower mark down to −8.1 eV, and can pull its centre too, which comes out at −2.95 eV, so neither is given as a value.", "The highest energy at which Cs 5p holds most of the states is −8.22 eV, and the next band begins 2.30 eV above that."]}, "run_times": {"this_property": ["Our DFT code, r²SCAN+rVV10 single point with density of states (56 atoms, 36 k-points, 120-point k-mesh for the density of states, spin-polarised): 12 min on 16 vCPUs (AMD EPYC)."]}}